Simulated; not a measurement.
{"formula": "TlAgBaF6", "space_group": "P312", "property": "effective masses", "method": {"name": "r²SCAN without spin–orbit coupling or phonons, as the bare bands' conductivity masses, averaged over each edge's carriers at 300 K", "program": "The DFT code and BoltzTraP2 26.3.1"}, "notes": ["A carrier's mass is the harmonic mean over directions.", "The distance to the next band is the least at one k-point, among the states within 0.1 eV of the edge.", "A density-of-states mass gives the effective density of states at 300 K, and can lie under the conductivity mass where a band isn't parabolic.", "Spin–orbit coupling on its heavy atoms can change the masses markedly.", "Values are capped at 50 mₑ. A heavier mass is only rough, and the interpolation's noise can make it far too light.", "Coordinates of k are in the reciprocal axes of the conventional cell.", "The remaining notes are on the crystal's structure and ground state.", "r²SCAN puts Cu's and Ag's filled d levels too high, so such a compound's gap is typically 1 to 2 eV too narrow, and can close."], "caution": "Some of these results are doubtful; see the notes after them.", "structure": {"cell": {"a": 6.034, "c": 5.486}, "sites": [["Tl", "1a", 0, 0, 0], ["Ag", "1c", "1/3", "2/3", 0], ["Ba", "1f", "2/3", "1/3", 0.5], ["F", "6l", 0.2998, 0.0013, 0.779]], "relaxed_in": "r²SCAN", "starting_structure": "a calculated one from the Alexandria database"}, "values": {"electron_mass_mₑ": 0.77, "electron_masses_by_direction_mₑ": {"in the ab plane": 0.73, "along c": 0.85}, "electron_density_of_states_mass_mₑ": 0.75, "effective_density_of_conduction_states_at_300_K_per_cm3": 1.6e+19, "conduction_bottom_at": "Γ", "distance_to_the_next_conduction_band_eV": 3.57, "hole_mass_mₑ": "over 50", "hole_masses_by_direction_mₑ": {"in the ab plane": "over 50", "along c": "over 50"}, "hole_density_of_states_mass_mₑ": 37, "effective_density_of_valence_states_at_300_K_per_cm3": 5.6e+21, "valence_top_at": "near k = (0.66, −0.32, 0.15)", "distance_to_the_next_valence_band_eV": 0.0}, "ground_state": {"method": "r²SCAN", "program": "dft", "energy_above_hull_meV_per_atom": 78, "magnetic_order": "none"}, "notes_on_the_results": {"notes": ["Holes, whose edge lies at a point near k = (0.66, −0.32, 0.15): 69 mₑ in the ab plane and 99 along c, with a harmonic mean of 76. Their density-of-states mass, with all bands and valleys, is 36.6 mₑ. At the edge's own wavevector, the next band lies 0.08 eV lower. Among the states within 0.1 eV of the edge, that vertical distance falls to zero.", "The gap of these bands, 1.81 eV, is well under HSE06's with spin–orbit coupling, 3.21, so their edges may be other states than the real ones, or have other shapes."], "on_the_method": {"known_error": "We have no test on bands as narrow as its holes', whose masses depend strongly on the functional, and whose real carriers often hop as small polarons."}}, "run_times": {"this_property": ["r²SCAN single point with band energies, 4 runs (9 atoms, 80 k-points): from 11 s (bands at 1 k-point) to 26 s (bands at 26 k-points) on 4 vCPUs (Intel Xeon), summing to 82 s.", "r²SCAN single point with band energies, 2 runs (9 atoms, 80 k-points, bands at 320 k-points): 14 to 29 s each on 16 vCPUs (Intel Xeon).", "BoltzTraP2, band interpolation and Boltzmann transport (9 atoms, 3 bands, 104 irreducible k-points): 3 s on 4 vCPUs (AMD EPYC).", "Together these used 17 vCPU-minutes."]}}